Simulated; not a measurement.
{"formula": "RhPd2AgIn4", "space_group": "R-3m", "property": "optical response and colour of a metal", "method": {"name": "r²SCAN", "program": "dft", "known_error": "In our tests on 21 metals, its reflectance near 633 nm missed the measured one by 4 percentage points in the median, but by 19 to 28 in copper, TiN and AuAl₂, and in an earlier test by 38 in VN."}, "notes": ["The spectrum is that of independent particles, without local fields or spin–orbit coupling. The free electrons' damping isn't calculated, but taken as 0.1 eV. The transitions between bands are smeared by 0.1 eV, and their lifetimes, which would smooth peaks and dips, are left out.", "A reflectance is a flat surface's at normal incidence, and the colour is that of its mirror reflection in daylight. They and ε are means over polarisations. The film is free-standing and has that mean ε, and the sunlight is AM1.5G. The sphere is far smaller than the wavelength, and a value for a range is a mean over photon energy.", "The lowest plasmon is taken as the first energy at which ε₁ rises through zero with an ε₂ under 2, or under 5 if that zero is sharp. The strongest peak of energy loss can lie far higher. Over 8 eV ε₁ often grazes zero, so the plasmon can be many eV wide, and another zero could have counted. Its energy hasn't been tested against measurement."], "values": {"unscreened_plasma_energy_of_free_electrons_eV": 6.47, "least_unscreened_plasma_energy_over_polarisations_eV": 5.65, "polarisation_of_plasmon_and_onset": "across c", "lowest_plasmon_eV": 11.35, "interband_onset_eV": null, "reflectance_percent": {"450 nm": 44, "550 nm": 48, "633 nm": 55, "650 nm": 56}, "permittivity_at_633_nm": {"ε1": -4.9, "ε2": 12}, "interband_ε2": {"0.5 eV": 30, "0.75 eV": 21, "1 eV": 18, "1.25 eV": 17, "1.5 eV": 12, "2 eV": 11, "3 eV": 10, "5 eV": 7.9}, "plasmonic_quality_−ε1/ε2_at_633_nm": 0.41, "colour_CIELAB": {"L*": 76, "a*": 4, "b*": 6, "C*": 8}, "sunlight_absorbed_by_an_opaque_piece_percent": 36, "daylight_through_a_10_nm_film_percent": 38, "width_of_hyperbolic_range_eV": 0.0, "absorption_of_a_small_sphere_in_water_um2_per_um3": {"400 to 700 nm": 24, "700 to 1350 nm": 6.0}, "mean_interband_ε2_from_800_to_2500_nm": 18}, "structure": {"cell": {"a": 4.646, "c": 22.753}, "sites": [["Rh", "3a", 0, 0, 0], ["Pd", "6c", 0, 0, 0.2464], ["Ag", "3b", 0, 0, 0.5], ["In", "6c", 0, 0, 0.121], ["In", "6c", 0, 0, 0.3702]], "relaxed_in": "r²SCAN", "starting_structure": "a calculated one from the Alexandria database"}, "ground_state": {"method": "r²SCAN", "program": "dft", "energy_above_hull_meV_per_atom": 84, "magnetic_order": "none"}, "notes_on_the_results": {"notes": ["The free electrons' plasma energy is 6.47 eV (6.8 across c and 5.7 along c). The plasmon is given for light polarised across c, where the crystal conducts best. That polarisation's ε₁ first rises through zero at 3.28 eV, but with an ε₂ of 8.7 that is too damped to count as a plasmon. The lowest zero that is sharp, or has little loss, is the plasmon at 11.35 eV.", "For light polarised across c, the ε₂ of the transitions between bands is already over 1 at 0.3 eV, the lowest energy that is looked at, so no onset is given. A clear window, in which it stays under 1 just above the plasmon, is looked for only where the plasmon lies under 5 eV.", "The absorption of a small sphere of it in water has no strong, clear peak between 0.5 and 5 eV, but rises to 58 μm² per μm³ by 5 eV. The sphere's plasmon needs ε₁ near −3.5 and a small ε₂.", "From 2.49 eV to 2.77 eV, ε₁ is negative for one polarisation and positive for another, and that is the widest of several such stretches. But to count as hyperbolic it has to be larger in size than ε₂ in both, and no such range is 0.05 eV wide. Within that stretch it comes nearest at 2.56 eV, where ε is −0.76 + 9.8i across c and 0.78 + 10i along c."]}, "run_times": {"this_property": ["r²SCAN single point with independent-particle optics (8 atoms, 500 k-points, 122 bands, k·p interpolation between the k-points): 98 s on 4 vCPUs (AMD EPYC)."]}}